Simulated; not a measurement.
{"formula": "Ba4Sn3O10", "space_group": "I4/mmm", "property": "dielectric response", "method": {"name": "r²SCAN perturbation theory, at 0 K", "program": "dft", "known_error": "In our tests against measurements, in r²SCAN, electronic permittivities of main-group and closed-shell compounds were typically 4% too high (65 crystals), and static ones under 20 were 4% off (85, mostly measured at room temperature)."}, "notes": ["The indices and the reflectance, at normal incidence, hold well below the gap and above the vibrations, and the polarisability is by Clausius and Mossotti's relation. A single permittivity is a mean over directions, and the single index and the reflectance follow from the mean electronic permittivity. The principal indices are listed lowest first, and the birefringence is their spread.", "Tensors have x along a and y in the plane of a and b, and a Born tensor is that of the atom at its site's listed position, with a row for each direction of the field. An element's sites are numbered in the structure's order.", "The listed frequencies are harmonic, at Γ and transverse, with each degenerate set given once. Stability away from Γ wasn't calculated.", "The values leave out spin–orbit coupling.", "The remaining notes are on the crystal's structure and ground state.", "The gap of an oxide of Zn, Cd, In or tetravalent Sn in r²SCAN is often half the real one."], "values": {"static_permittivity": 17.4, "electronic_permittivity": 4.19, "ionic_permittivity": 13.2, "refractive_index": 2.05, "principal_refractive_indices": [2.043, 2.043, 2.051], "birefringence": 0.008, "reflectance_below_the_gap": 0.118, "electronic_polarisability_Å3_per_formula_unit": 31.5, "static_permittivity_tensor": [[18.6, 0, 0], [0, 18.6, 0], [0, 0, 14.9]], "electronic_permittivity_tensor": [[4.18, 0, 0], [0, 4.18, 0], [0, 0, 4.21]], "born_charges_e": [{"site": "Ba1", "mean": 2.71, "tensor": [[2.58, 0, 0], [0, 2.58, 0], [0, 0, 2.98]]}, {"site": "Ba2", "mean": 2.72, "tensor": [[2.75, 0, 0], [0, 2.75, 0], [0, 0, 2.66]]}, {"site": "Sn1", "mean": 4.39, "tensor": [[4.45, 0, 0], [0, 4.45, 0], [0, 0, 4.27]]}, {"site": "Sn2", "mean": 4.3, "tensor": [[4.43, 0, 0], [0, 4.43, 0], [0, 0, 4.02]]}, {"site": "O1", "mean": -2.38, "tensor": [[-1.94, 0, 0], [0, -3.35, 0], [0, 0, -1.85]]}, {"site": "O2", "mean": -2.36, "tensor": [[-1.92, 0, 0], [0, -1.92, 0], [0, 0, -3.25]]}, {"site": "O3", "mean": -2.39, "tensor": [[-2.12, 0, 0], [0, -2.12, 0], [0, 0, -2.92]]}, {"site": "O4", "mean": -2.4, "tensor": [[-2.0, 0, 0], [0, -3.31, 0], [0, 0, -1.89]]}], "infrared_active_frequencies_cm-1": [73, 120, 129, 131, 140, 209, 221, 239, 250, 261, 293, 414, 540, 606, 612, 660], "permittivity_that_each_adds": [0.05, 0.04, 3.53, 0.31, 1.48, 0.14, 0.83, 0.05, 3.47, 0.87, 1.57, 0.0, 0.27, 0.28, 0.25, 0.07], "other_optical_frequencies_cm-1": [59, 93, 108, 129, 149, 172, 232, 243, 249, 258, 258, 267, 406, 548, 612, 686], "highest_polar_longitudinal_frequency_cm-1": 699}, "structure": {"cell": {"a": 4.143, "c": 29.83}, "sites": [["Ba", "4e", 0, 0, 0.2969], ["Ba", "4e", 0, 0, 0.4313], ["Sn", "2a", 0, 0, 0], ["Sn", "4e", 0, 0, 0.1388], ["O", "4c", 0, 0.5, 0], ["O", "4e", 0, 0, 0.0692], ["O", "4e", 0, 0, 0.2078], ["O", "8g", 0, 0.5, 0.1379]], "relaxed_in": "r²SCAN", "starting_structure": "a calculated one from the Alexandria database"}, "ground_state": {"method": "r²SCAN", "program": "dft", "energy_above_hull_meV_per_atom": 0, "magnetic_order": "none"}, "notes_on_the_results": {"notes": ["Of the 13.2 that the ions add to the mean permittivity, 3.53 comes from the vibration at 129 cm⁻¹ (kinetic energy 41% Ba, 39% Sn and 20% O), 3.47 from that at 250 cm⁻¹ (77% O and 23% Sn) and 1.57 from that at 293 cm⁻¹ (72% O and 27% Sn). The polar vibrations' mean frequency, weighted by what each adds and taken over inverse squares, is 177 cm⁻¹.", "The lowest optical vibration's kinetic energy is 59% Ba, 30% Sn and 12% O, and the highest one's 96% O.", "The structure's symmetry forbids piezoelectricity."]}, "run_times": {"this_property": ["r²SCAN DFPT Γ-point phonons, permittivity and Born charges with their ground state (17 atoms, 81 k-points, 200-point k-mesh for the field's response in a reduced basis): 13 min on 16 vCPUs (AMD EPYC)."]}}